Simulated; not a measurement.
{"formula": "Cu3Fe4V6O24", "space_group": "P1", "property": "piezoelectric response", "method": {"name": "r²SCAN+U (U = 2.5 eV on Fe and 1 eV on V), from the Berry phases and stresses of strained cells, the Born charges and the vibrations at Γ, at 0 K, with those charges from Berry phases, and with the electronic permittivity in HSE06, in its magnetic order", "program": "dft", "known_error": "In our tests of r²SCAN on three crystals like wurtzite, d₃₃ was 2 to 20% from the measured one, and a soft crystal's coefficients, or those whose electrons' and atoms' parts largely cancel, can be much further off; none of those tests was on a magnet."}, "notes": ["Perturbation theory here doesn't take r²SCAN with spin, so the electronic permittivity, on which k² and g rest in part, is HSE06's. In our tests HSE06's electronic permittivity was 5% below the measured one in MnO, and 7 to 25% below PBEsol+U's in four oxides.", "The coefficients are the independent ones of one domain, in Voigt's notation, with x along a and y in the plane of a and b. e is for a held strain, and d for a free crystal. Both change sign in the inverted crystal.", "The remaining notes are on the crystal's structure and ground state.", "r²SCAN+U can choose the wrong magnetic order, or give one to a crystal that really has none."], "caution": "The crystal's structure or ground state is in some doubt; see the notes after the results.", "structure": {"cell": {"a": 6.576, "b": 8.023, "c": 9.761, "alpha": 106.26, "beta": 103.54, "gamma": 102.26}, "sites": [["Cu", "1a", 0, 0, 0], ["Cu", "1a", 0.272, 0.7817, 0.2792], ["Cu", "1a", 0.7189, 0.2016, 0.7041], ["Fe", "1a", 0.048, 0.7075, 0.5144], ["Fe", "1a", 0.3857, 0.4454, 0.1114], ["Fe", "1a", 0.6251, 0.5515, 0.8929], ["Fe", "1a", 0.9627, 0.2984, 0.4951], ["V", "1a", 0.114, 0.6066, 0.8424], ["V", "1a", 0.2241, 0.156, 0.7733], ["V", "1a", 0.4193, 0.2362, 0.3856], ["V", "1a", 0.5957, 0.7736, 0.6282], ["V", "1a", 0.7835, 0.8464, 0.2328], ["V", "1a", 0.8958, 0.3962, 0.1679], ["O", "1a", 0.0066, 0.2111, 0.671], ["O", "1a", 0.0801, 0.5614, 0.6517], ["O", "1a", 0.1338, 0.5212, 0.1556], ["O", "1a", 0.1364, 0.8225, 0.9278], ["O", "1a", 0.1861, 0.9394, 0.6891], ["O", "1a", 0.211, 0.1916, 0.9577], ["O", "1a", 0.242, 0.2882, 0.478], ["O", "1a", 0.3189, 0.0168, 0.2723], ["O", "1a", 0.3354, 0.537, 0.9272], ["O", "1a", 0.3476, 0.742, 0.4977], ["O", "1a", 0.4475, 0.3633, 0.2733], ["O", "1a", 0.4787, 0.2689, 0.7698], ["O", "1a", 0.5281, 0.7287, 0.2298], ["O", "1a", 0.568, 0.6356, 0.7322], ["O", "1a", 0.6685, 0.2757, 0.5219], ["O", "1a", 0.6743, 0.4592, 0.0767], ["O", "1a", 0.7062, 0.9897, 0.7546], ["O", "1a", 0.7697, 0.7263, 0.5302], ["O", "1a", 0.7961, 0.8114, 0.0486], ["O", "1a", 0.8229, 0.0627, 0.3232], ["O", "1a", 0.8771, 0.1816, 0.0857], ["O", "1a", 0.8824, 0.4814, 0.8576], ["O", "1a", 0.9266, 0.4431, 0.3578], ["O", "1a", 0.9977, 0.7821, 0.3294]], "relaxed_in": "r²SCAN+U (U = 2.5 eV on Fe and 1 eV on V)", "starting_structure": "a measured one from the Crystallography Open Database"}, "values": {"largest_longitudinal_e_C_per_m2": 0.3, "largest_longitudinal_d_pC_per_N": 3.3, "largest_shear_d_pC_per_N": 5.5, "size_of_hydrostatic_d_pC_per_N": 0.5, "largest_longitudinal_g_mV_m_per_N": 21.4, "largest_thickness_coupling_k2_percent": 0.4, "largest_shear_thickness_coupling_k2_percent": 0.9, "largest_clamped_film_e31f_C_per_m2": 0.37, "largest_harvesting_figure_GPa": 0.84, "e_C_per_m2": {"e11": -0.12, "e12": 0.0, "e13": 0.02, "e14": 0.03, "e15": -0.02, "e16": -0.03, "e21": -0.04, "e22": 0.05, "e23": 0.05, "e24": 0.1, "e25": -0.04, "e26": -0.07, "e31": -0.22, "e32": 0.06, "e33": 0.1, "e34": 0.16, "e35": -0.06, "e36": -0.09}, "d_pC_per_N": {"d11": -0.7, "d12": 0.1, "d13": 0.5, "d14": 0.7, "d15": -0.6, "d16": -0.6, "d21": -0.4, "d22": 0.2, "d23": 0.6, "d24": 2.3, "d25": -1.1, "d26": -1.1, "d31": -1.5, "d32": 0.4, "d33": 1.4, "d34": 3.8, "d35": -1.8, "d36": -1.3}}, "ground_state": {"method": "r²SCAN+U", "program": "dft", "energy_above_hull_meV_per_atom": 0, "magnetic_order": "ferrimagnetic", "kind_of_order_is_decided_in_this_method": false}, "notes_on_the_results": {"notes": ["Elastic constants, with the atoms free and no field: C₁₁ = 234, C₁₂ = 75.3, C₁₃ = 73.6, C₂₂ = 160, C₂₃ = 60.0, C₃₃ = 136, C₄₄ = 40.0, C₅₅ = 41.2 and C₆₆ = 44.5 GPa, among others.", "The longitudinal e is largest in size along (x, y, z) = (−0.15, 0.64, 0.75), at +0.30 C/m². Of that, −0.02 comes from the electrons with the atoms held, and +0.32 from the atoms' shifts, to which the vibration at 56 cm⁻¹ (60% Cu and 27% O, by kinetic energy) gives +0.43.", "A plate's most nearly longitudinal thickness vibration has a coupling k² of up to 0.4%, with the plate's normal along (x, y, z) = (−0.12, 0.61, 0.78). Along it, the static permittivity with the cell held is 17.8, and the stiffness against stretching is 142 GPa. A shear thickness vibration's k² is up to 0.9%, with the normal along (x, y, z) = (0.44, 0.44, 0.78). Its motion is along (x, y, z) = (0.85, −0.43, −0.31), with an e of 0.28 C/m² in size and a stiffness at zero field of 50.1 GPa. The static permittivity along that normal is 20.1.", "In a film that its substrate holds in the plane, the transverse coefficient e₃₁,f, which is the charge on its faces for a stretch in the plane, is up to 0.37 C/m² in size, with the film's normal along (x, y, z) = (−0.05, 0.53, 0.85). With that normal, e₃₁,f is −0.37 C/m² for a stretch along (x, y, z) = (0.97, 0.24, −0.09), against −0.21 for one across that. Of the −0.37, −0.02 comes from the electrons with the atoms held, and −0.35 from the atoms' shifts, to which the vibration at 56 cm⁻¹ (60% Cu and 27% O, by kinetic energy) gives −0.32. The harvesting figure e₃₁,f²/ε is up to 0.84 GPa, with the normal along (x, y, z) = (−0.08, 0.56, 0.82), where the film's relative permittivity is 18.4.", "In size, the largest longitudinal d is 3.3 pC/N, along (x, y, z) = (−0.14, 0.58, 0.80). The largest voltage coefficient g of a plate with electrodes on its faces, which is d over the free crystal's permittivity, both along its normal, is 21.4 mV m/N, along (x, y, z) = (−0.24, 0.61, 0.75). The largest shear coefficient of any cut is 5.5 pC/N in size, with the field along (x, y, z) = (0.45, 0.45, 0.77), and the shear in a plane that contains the field. The hydrostatic coefficient, which is the polarisation that an equal pressure on all sides gives, is 0.5 pC/N in size.", "A comparison in PBEsol, with a U of 7 eV on Cu, 3.5 eV on Fe and 2.4 eV on V, on the crystal relaxed again, gave no result. A small error in the forces would change the coefficients e by more than a quarter, mostly through the vibration at 43 cm⁻¹. That vibration's kinetic energy is 52% Cu and 34% O. A soft polar vibration may need a finer k-mesh than is used for a cell of this size, so the error allowed for is 3 times the usual one. That relaxation, and any run in PBEsol with phonons or Berry phases, count in this record's times, but not in its values.", "The remaining notes are on the crystal's structure and ground state.", "The crystal's relaxation began in space group P-1 with 37 atoms in the primitive cell, and didn't keep that symmetry.", "The magnetic order is undecided, since the lowest states are too close to rank with confidence.", "The gap depends on the order: in r²SCAN+U and on the same k-points, another state, with opposed spins and no net moment, has a gap that is 0.15 eV narrower.", "The crystal has moments on Cu, which has no U, and in our tests on such compounds the gap in r²SCAN+U was typically a third of HSE06's."]}, "run_times": {"this_property": ["r²SCAN+U finite-difference Γ-point phonons with their ground state (37 atoms, 60 k-points, spin-polarised): 4.0 h on 16 vCPUs (Intel Xeon).", "r²SCAN+U single point with Berry-phase polarisation, 236 runs (37 atoms, spin-polarised): from 90 s to 7.5 min (both of those: 120 k-points) on 16 vCPUs, summing to 13 h.", "HSE06 single point (37 atoms, 24 k-points, spin-polarised): 5.0 min on 16 vCPUs (Intel Xeon).", "HSE06 DFPT permittivity and Born charges with their ground state (37 atoms, 24 k-points, further k-points of its own for the field's response, spin-polarised): 36 min on 32 vCPUs (Intel Xeon).", "PBEsol+U single point, 3 runs (37 atoms, spin-polarised): from 50 s (36 k-points) to 60 s (96 k-points) on 16 vCPUs, summing to 2.8 min.", "PBEsol+U search for the lowest filling of the orbitals (37 atoms, 8 k-points, spin-polarised, light settings): 64 s on 4 vCPUs (AMD EPYC).", "PBEsol+U relaxation (37 atoms, 36 k-points, spin-polarised, 6 steps): 2.5 min on 16 vCPUs (Intel Xeon).", "PBEsol+U single point with band energies, 3 runs (37 atoms, 96 k-points, spin-polarised): from 72 s (bands at 30 k-points) to 2.9 min (bands at 68 k-points) on 16 vCPUs, summing to 5.9 min.", "PBEsol+U DFPT Γ-point phonons, permittivity and Born charges with their ground state (37 atoms, 60 k-points, further k-points of its own for the field's response, spin-polarised): 56 min on 16 vCPUs (Intel Xeon).", "PBEsol+U single point with Berry-phase polarisation, 13 runs (37 atoms, 80 k-points, spin-polarised): 91 s to 2.5 min each on 16 vCPUs (Intel Xeon), summing to 28 min.", "Together these used 316 vCPU-hours."]}}